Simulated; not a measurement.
{"material": "amorphous Al₅₀Sr₃₈La₁₂ oxide", "family": "amorphous high-κ oxides", "design": {"base": "Al", "second": "La", "second_percent": 12, "third": "Sr", "third_percent": 38, "fourth": null, "fourth_percent": 0, "nitrogen": 0}, "nominal_atomic_percent": {"Al": 21.65, "La": 5.19, "O": 56.71, "Sr": 16.45}, "method": "The learned potential PET-MAD-S 1.6 cooled 6 melts of about 97 atoms (starting temperature 3300 to 4100 K) at 73 to 90 K/ps, with its pressure corrected to DFT's, to 45% of their starting temperature, and then to 300 K in a few ps. r²SCAN+rVV10 then relaxed each glass's atoms and volume at 0 K. Springs kept the hot anions from pairing. So fast a quench leaves more disorder than a real glass has, and the composition may really crystallise or unmix. VASP then calculated the cells in r²SCAN+rVV10 at one k-point, without spin. A cell counts as relaxed if no force is over 0.15 eV/Å. A learned potential proposes how the ions follow a strain or a field, and directions in which it slides are pinned. That can leave one cell's modulus a fifth too high. The moduli are Voigt's averages, an upper bound. Neighbours are counted within 1.32 times the cation's usual distance to its three nearest anions, and their means are over the cations. The mean bond length averages each kind of bond's median. The formation energy is from the elements' crystals and molecules, whose runs had their own cutoff and k-meshes, with no correction. The electrons' responses are plain r²SCAN's. The spectrum is of independent electrons on a finer mesh, with the empty bands raised by HSE06's shift. Tauc's line is fitted where α is 30,000 to 200,000 per cm, and no gap is given where it ends well below the cells' lowest transitions. The index is at 633 nm, from ε∞ in a finite field, with that spectrum's dispersion.", "check_against_measurements": {"summary": "Against measurements on dense films and bulk glasses of oxides and oxynitrides, this method's mean error, and its root-mean-square error in a change, were: density 1% low and 5% (45 cases); Young's modulus 18% low and 21% (29 cases); index 1% high and 3% (34 cases); dielectric constant κ 3% low and 37% (76 cases); Tauc gap 13% low and 23% (31 cases, and 1 with no value). Over amorphous materials of all sorts, they were 1% high and 2% for 50 bond lengths, and 1% high and 13% for 53 coordination numbers. No formation energy or thermal conductivity was compared.", "properties": {"density": {"bar": "met", "least_change_taken_as_resolved": "12%"}, "Young's modulus": {"bar": "missed, with an error in a change of 21% (23% among films), against a bar of 11% and 64% for predicting no change", "least_change_taken_as_resolved": "26%"}, "refractive index": {"bar": "missed, with an error in a change of 4.1% among films, against a bar of 3.5% and 19% for predicting no change", "least_change_taken_as_resolved": "7%"}, "dielectric constant κ": {"bar": "missed, with an error in a change of 37% (45% among films), against a bar of 15% and 90% for predicting no change", "least_change_taken_as_resolved": "57%"}, "Tauc gap": {"bar": "missed, with an error in a change of 23%, against a bar of 9% and 39% for predicting no change", "least_change_taken_as_resolved": "26%"}, "mean bond length": {"bar": "missed, with an error in a change of 2.7% among films, against a bar of 2% and 22% for predicting no change", "least_change_taken_as_resolved": "4%"}, "mean coordination number": {"bar": "missed, with an error in a change of 13% (15% among films), against a bar of 10% and 69% for predicting no change", "least_change_taken_as_resolved": "17%"}}}, "density_g_per_cm3": {"mean": 4.08, "standard_error": 0.026, "cells": 6}, "youngs_modulus_gpa": {"mean": 78.084, "standard_error": 1.936, "cells": 6}, "refractive_index": {"mean": 1.747, "standard_error": 0.002, "cells": 4}, "static_dielectric_constant": {"mean": 12.358, "standard_error": 0.204, "cells": 4}, "tauc_gap_ev": {"mean": 5.252, "standard_error": 0.035, "cells": 4}, "mean_coordination": {"mean": 5.317, "standard_error": 0.045, "cells": 6}, "mean_bond_length_angstrom": {"mean": 2.266, "standard_error": 0.007, "cells": 6}, "formation_energy_ev_per_atom": {"mean": -3.288, "standard_error": 0.005, "cells": 6}, "reuss_lower_bound_on_youngs_modulus_gpa": 70.3, "neighbours": {"Al": {"O": {"number": 4.056, "median_distance_angstrom": 1.768}}, "La": {"O": {"number": 6.533, "median_distance_angstrom": 2.509}}, "O": {"Al": {"number": 1.548, "median_distance_angstrom": 1.768}, "La": {"number": 0.594, "median_distance_angstrom": 2.509}, "Sr": {"number": 1.918, "median_distance_angstrom": 2.594}}, "Sr": {"O": {"number": 6.594, "median_distance_angstrom": 2.594}}}, "spectrum": {"note": "Near and below the gap it includes the defect states that so fast a quench leaves.", "photon_energy_ev": [4.3, 4.8, 5.3, 5.8, 6.3, 6.8, 7.3, 7.8, 8.3], "epsilon_2": [0.001, 0.014, 0.059, 0.2, 0.447, 0.95, 1.507, 1.961, 2.373]}, "notes_on_the_results": {"remarks": ["HSE06's highest filled and lowest empty levels at Γ, which may be a defect's, lie 4.20, 4.62, 4.82, 4.67 eV apart in the cells. It puts the six levels on each side of the gap 1.16 eV further apart, on average, than r²SCAN does.", "Tauc's line is fitted to the cells' mean r²SCAN spectrum of independent electrons, raised by that much, where α is 30,000 to 200,000 cm⁻¹. α first reaches 10,000 cm⁻¹ at 5.35 eV and 100,000 cm⁻¹ at 6.50 eV.", "The cells' own indices are 1.746, 1.749, 1.749, 1.743, and those cells' mean density is 4.044 g/cm³."]}, "run_times": ["melt and quench on the learned potential PET-MAD-S 1.6 (with VASP's single points, to correct its pressure), 6 runs (97 atoms): 6,741 to 10,267 s each on 4 vCPUs (AMD EPYC).", "r²SCAN+rVV10 relaxation in VASP, 6 runs (97 atoms): 489 to 3,154 s each on 16 vCPUs (AMD EPYC).", "r²SCAN response to a field in VASP, 4 runs (97 atoms): 1,313 to 2,641 s each on 16 vCPUs (AMD EPYC, Intel Xeon).", "r²SCAN+rVV10 force constants in VASP, 4 runs (97 atoms): 547 to 868 s each on 16 vCPUs (AMD EPYC, Intel Xeon).", "r²SCAN+rVV10 elastic constants in VASP, 6 runs (97 atoms): 783 to 1,499 s each on 16 vCPUs (AMD EPYC, Intel Xeon).", "HSE06 levels in VASP, 4 runs (97 atoms): 207 to 307 s each on 16 vCPUs (AMD EPYC, Intel Xeon).", "r²SCAN optical spectrum in VASP, 4 runs (97 atoms): 556 to 1,161 s each on 16 vCPUs (AMD EPYC, Intel Xeon)."]}